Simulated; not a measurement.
{"formula": "RbCu2TaTe4", "space_group": "Ama2", "property": "electronic permittivity and Born charges", "method": {"name": "HSE06 perturbation theory, with the ions held, on the structure from r²SCAN+rVV10", "program": "dft", "known_error": "In our tests of HSE06 on 19 crystals without moments, the electronic permittivity was typically 2% from the measured one, and at worst 35% too low."}, "notes": ["The indices and the reflectance, at normal incidence, hold well below the gap and above the vibrations, and the polarisability is by Clausius and Mossotti's relation. A single permittivity is a mean over directions, and the single index and the reflectance follow from the mean electronic permittivity. The principal indices are listed lowest first, and the birefringence is their spread.", "Tensors have x along a and y in the plane of a and b, and a Born tensor is that of the atom at its site's listed position, with a row for each direction of the field. An element's sites are numbered in the structure's order.", "The structure's stability wasn't tested in HSE06.", "The values leave out spin–orbit coupling.", "The remaining notes are on the crystal's structure and ground state.", "r²SCAN+rVV10 puts Cu's and Ag's filled d levels too high, so such a compound's gap is typically 0.6 to 1.1 eV too narrow, and can close."], "caution": "Some of these results are doubtful; see the notes after them.", "values": {"electronic_permittivity": 6.43, "refractive_index": 2.54, "principal_refractive_indices": [2.439, 2.535, 2.631], "birefringence": 0.192, "reflectance_below_the_gap": 0.189, "electronic_polarisability_Å3_per_formula_unit": 38.0, "electronic_permittivity_tensor": [[6.42, 0, 0], [0, 5.95, 0], [0, 0, 6.92]], "born_charges_e": [{"site": "Rb", "mean": 1.54, "tensor": [[1.51, 0, 0], [0, 1.72, 0.01], [0, 0.01, 1.39]]}, {"site": "Cu1", "mean": 0.22, "tensor": [[0.19, -0.07, 0], [-0.06, 0.17, 0], [0, 0, 0.29]]}, {"site": "Cu2", "mean": 0.26, "tensor": [[0.25, 0, 0], [0, 0.24, -0.09], [0, -0.04, 0.28]]}, {"site": "Ta", "mean": 1.76, "tensor": [[1.49, 0, 0], [0, 1.35, 0.49], [0, 0.62, 2.44]]}, {"site": "Te1", "mean": -1.29, "tensor": [[-0.29, 0, 0], [0, -2.04, -0.72], [0, -1.32, -1.55]]}, {"site": "Te2", "mean": -0.59, "tensor": [[-0.01, 0, 0], [0, -1.18, 0.64], [0, 0.87, -0.57]]}, {"site": "Te3", "mean": -0.94, "tensor": [[-1.57, -0.11, -0.65], [0.09, -0.13, -0.09], [-1.09, -0.23, -1.13]]}]}, "structure": {"cell": {"a": 8.153, "b": 20.351, "c": 5.95}, "sites": [["Rb", "4b", 0.25, 0.186, 0], ["Cu", "4a", 0, 0, 0.2538], ["Cu", "4b", 0.25, 0.396, 0.2438], ["Ta", "4b", 0.25, 0.3957, 0.7435], ["Te", "4b", 0.25, 0.2907, 0.491], ["Te", "4b", 0.25, 0.5018, 0.4845], ["Te", "8c", 0.0123, 0.1052, 0.4985]], "relaxed_in": "r²SCAN+rVV10", "starting_structure": "a calculated one from the Materials Project"}, "ground_state": {"method": "r²SCAN+rVV10", "program": "dft", "energy_above_hull_meV_per_atom": 0, "magnetic_order": "none"}, "notes_on_the_results": {"notes": ["Where the gap without exact exchange is narrow or closed, as it is here, HSE06's electronic permittivity can be far off."]}, "run_times": {"this_property": ["HSE06 single point (16 atoms, 24 k-points): 74 s on 16 vCPUs (Intel Xeon).", "HSE06 DFPT permittivity and Born charges with their ground state (16 atoms, 24 k-points, further k-points of its own for the field's response): 3.7 min on 32 vCPUs (AMD EPYC).", "Together these used 2.3 vCPU-hours."]}}